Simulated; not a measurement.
{"formula": "Ca2GaTaO6", "space_group": "P2_1/c", "property": "dielectric response", "method": {"name": "r²SCAN perturbation theory, at 0 K", "program": "dft", "known_error": "In our tests against measurements, in r²SCAN, electronic permittivities under 5, in transition metals' compounds, were typically 10% off (4 crystals), and static ones from 20 to 40 were 16% off (20, mostly measured at room temperature)."}, "notes": ["The indices and the reflectance, at normal incidence, hold well below the gap and above the vibrations, and the polarisability is by Clausius and Mossotti's relation. A single permittivity is a mean over directions, and the single index and the reflectance follow from the mean electronic permittivity. The principal indices are listed lowest first, and the birefringence is their spread.", "Tensors have x along a and y in the plane of a and b, and a Born tensor is that of the atom at its site's listed position, with a row for each direction of the field. An element's sites are numbered in the structure's order.", "The listed frequencies are harmonic, at Γ and transverse, with each degenerate set given once. Stability away from Γ wasn't calculated.", "The values leave out spin–orbit coupling.", "The remaining notes are on the crystal's structure and ground state.", "In a wide-gap oxide of Ti, V, Nb, Ta, Mo or W, the gap in r²SCAN is typically 0 to 15% below the measured edge of absorption, by our tests."], "values": {"static_permittivity": 24.2, "electronic_permittivity": 4.19, "ionic_permittivity": 20.0, "refractive_index": 2.05, "principal_refractive_indices": [2.037, 2.048, 2.053], "birefringence": 0.016, "reflectance_below_the_gap": 0.118, "electronic_polarisability_Å3_per_formula_unit": 14.1, "static_permittivity_tensor": [[22.9, 0, 0.3], [0, 23.7, 0], [0.3, 0, 25.8]], "electronic_permittivity_tensor": [[4.2, 0, 0.03], [0, 4.2, 0], [0.03, 0, 4.17]], "born_charges_e": [{"site": "Ca", "mean": 2.44, "tensor": [[2.49, 0.12, 0.08], [0.14, 2.43, 0.04], [-0.06, 0.12, 2.41]]}, {"site": "Ga", "mean": 4.01, "tensor": [[3.95, 0.3, -0.41], [-0.26, 4.07, 0.02], [0.37, 0.11, 4.0]]}, {"site": "Ta", "mean": 6.36, "tensor": [[6.37, 0.3, 0.38], [-0.09, 6.34, -0.1], [-0.18, -0.1, 6.36]]}, {"site": "O1", "mean": -2.53, "tensor": [[-3.08, 0.96, -0.17], [1.01, -2.65, 0.17], [-0.19, 0.07, -1.86]]}, {"site": "O2", "mean": -2.55, "tensor": [[-2.59, -1.01, -0.2], [-1.0, -3.19, -0.32], [-0.21, -0.24, -1.87]]}, {"site": "O3", "mean": -2.54, "tensor": [[-1.98, 0.02, 0.31], [0.12, -1.79, 0.11], [0.37, 0.15, -3.87]]}], "infrared_active_frequencies_cm-1": [98, 107, 142, 149, 154, 171, 176, 204, 213, 215, 229, 237, 238, 256, 262, 275, 281, 294, 295, 314, 324, 334, 345, 364, 418, 422, 472, 577, 590, 596, 597, 604, 610], "permittivity_that_each_adds": [0.03, 0.22, 0.01, 0.32, 0.67, 0.25, 2.05, 0.29, 0.86, 0.53, 3.63, 3.07, 0.13, 2.59, 0.16, 0.37, 0.22, 0.91, 0.11, 0.05, 1.12, 0.01, 0.87, 0.37, 0.05, 0.01, 0.03, 0.0, 0.36, 0.01, 0.0, 0.35, 0.3], "other_optical_frequencies_cm-1": [155, 171, 187, 199, 200, 201, 224, 247, 256, 288, 331, 339, 358, 386, 457, 461, 467, 492, 558, 559, 565, 755, 800, 827], "highest_polar_longitudinal_frequency_cm-1": 756}, "measured": ["Measured on Ca(Ga0.5Ta0.5)O3 (alloy, perovskite): static permittivity 25 (ceramic, microwave frequency).", "Measured on Ca2GaTaO6 (complex perovskite): static permittivity 25 (at microwave frequency)."], "structure": {"cell": {"a": 5.404, "b": 5.514, "c": 9.388, "beta": 124.96}, "sites": [["Ca", "4e", 0.2383, 0.045, 0.7486], ["Ga", "2a", 0, 0, 0], ["Ta", "2d", 0.5, 0, 0.5], ["O", "4e", 0.1639, 0.2073, 0.4573], ["O", "4e", 0.2494, 0.7086, 0.4555], ["O", "4e", 0.3332, 0.023, 0.2498]], "relaxed_in": "r²SCAN", "starting_structure": "a guess, made by putting other elements into a known structure and scaling its cell"}, "ground_state": {"method": "r²SCAN", "program": "dft", "energy_above_hull_meV_per_atom": 0, "magnetic_order": "none"}, "notes_on_the_results": {"notes": ["Of the 20.0 that the ions add to the mean permittivity, 3.63 comes from the vibration at 229 cm⁻¹ (kinetic energy 45% O, 36% Ga and 18% Ta), 3.07 from that at 237 cm⁻¹ (43% Ga, 42% O and 13% Ta) and 2.59 from that at 256 cm⁻¹ (51% Ga and 42% O). The lowest vibration that adds 0.1 or more is at 107 cm⁻¹ (71% Ta and 14% Ca), and adds 0.22. The polar vibrations' mean frequency, weighted by what each adds and taken over inverse squares, is 227 cm⁻¹.", "The lowest optical vibration's kinetic energy is 65% Ta, 15% Ca and 13% O, and the highest one's 100% O.", "The structure's symmetry forbids piezoelectricity."]}, "run_times": {"this_property": ["r²SCAN DFPT Γ-point phonons, permittivity and Born charges with their ground state (20 atoms, 36 k-points, further k-points of its own for the field's response): 34 s on 16 vCPUs (AMD EPYC)."]}}